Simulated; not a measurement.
{"formula": "TiSn2O4", "space_group": "P4_2/mbc", "property": "pair of antisites", "of": {"defect": "Sn and Ti on each other's sites", "charge": 0}, "method": {"name": "r²SCAN supercell, relaxed in a fixed cell", "program": "dft", "known_error": "It wasn't checked against measurement; in seven tests a larger cell changed it by up to 0.34 eV, and may change it by more where the two atoms aren't neighbours or leave their sites."}, "notes": ["Those differ slightly, which adds to the error of any difference between the runs, and can by itself fail a check.", "Only the neutral defect was calculated, though in a crystal with a gap a charged one may cost less.", "The values leave out spin–orbit coupling.", "The remaining notes are on the crystal's structure and ground state.", "The gap in r²SCAN is typically 20 to 30% too narrow, by our tests."], "structure": {"cell": {"a": 8.535, "c": 5.922}, "sites": [["Ti", "4d", 0, 0.5, 0.25], ["Sn", "8h", 0.148, 0.1633, 0], ["O", "8g", 0.3366, 0.8366, 0.25], ["O", "8h", 0.0979, 0.6191, 0]], "relaxed_in": "r²SCAN", "starting_structure": "a calculated one from the Materials Project"}, "values": {"energy_to_exchange_two_nearby_atoms_eV": null}, "ground_state": {"method": "r²SCAN", "program": "dft", "energy_above_hull_meV_per_atom": 23, "magnetic_order": "none"}, "notes_on_the_results": {"notes": ["Its energy isn't settled. It changes the moments of atoms over 5.0 Å away by up to 0.3 μB, so either its own holes or electrons have settled far from it, or the whole supercell has turned magnetic. In a supercell of 84 atoms that repeats every 10.4 Å, the calculation gave 2.76 eV for the exchange of Sn–Ti (3.63 Å). The cell's net moment changed by 2.00 μB. A lone swap's energy in this crystal may be very different, so nothing here counts as a value. A learned potential (PET-OMat) gave DFT its first guess."]}, "run_times": {"this_property": ["The learned potential PET-OMat, relaxations of a supercell with an antisite pair (84 atoms, 2 defect positions): 69 s on 16 vCPUs (AMD EPYC).", "r²SCAN relaxation in a fixed cell, 5 runs (84 atoms, 9 k-points): from 58 s (6 steps) to 5.0 min (spin-polarised, 13 steps) on 16 vCPUs (AMD EPYC), summing to 13 min.", "r²SCAN single point, 5 runs (84 atoms, spin-polarised): from 80 s (9 k-points) to 2.3 min (16 k-points) on 16 vCPUs (AMD EPYC), summing to 8.8 min.", "r²SCAN single point, 2 runs (28 atoms): 17 s (27 k-points) and 24 s (48 k-points) on 4 vCPUs (AMD EPYC).", "r²SCAN single point, 3 runs (84 atoms, 9 k-points, spin-polarised): 3.5 to 4.4 min each on 16 vCPUs (AMD EPYC), summing to 12 min.", "Together these used 9.4 vCPU-hours.", "Its runs, timed or not, include those on the perfect crystal."]}}